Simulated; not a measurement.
{"formula": "EuGa3(BO3)4", "space_group": "C2", "property": "effective masses", "method": {"name": "r²SCAN without spin–orbit coupling or phonons, as the bare bands' conductivity masses, averaged over each edge's carriers at 300 K", "program": "The DFT code and BoltzTraP2 26.3.1"}, "notes": ["A carrier's mass is the harmonic mean over directions.", "The distance to the next band is the least at one k-point, among the states within 0.1 eV of the edge.", "A density-of-states mass is that of one band with both spins which would hold as many carriers.", "Spin–orbit coupling on its heavy atoms can change the masses markedly.", "The moments are held in their order, which a real crystal may have lost at 300 K. Another order, even of nearly the same energy, can halve or double a heavy mass.", "Coordinates of k are in the reciprocal axes of the conventional cell.", "The remaining notes are on the crystal's structure and ground state.", "r²SCAN puts Eu's filled 4f levels too high, which narrows the gap of a compound of divalent Eu or closes it, and its volume can be 5% too small. It also binds trivalent Eu too weakly, by about 0.6 eV for each Eu atom beyond its usual error, in our test against measurement.", "Beside the open 4f shell of trivalent Ce, Eu or Yb, the gap in r²SCAN usually opens at the 4f levels, and was 4 to 8 times too narrow in our tests on five oxides.", "r²SCAN can choose the wrong magnetic order, or give one to a crystal that really has none."], "caution": "Some of these results are doubtful; see the notes after them.", "values": {"electron_mass_mₑ": 22, "electron_masses_by_direction_mₑ": {"along a": 14, "along b": 22, "normal to the ab plane": 47}, "electron_density_of_states_mass_mₑ": 11, "effective_density_of_conduction_states_at_300_K_per_cm3": 8.9e+20, "conduction_bottom_at": "near k = (0.37, 0, −0.25)", "distance_to_the_next_conduction_band_of_its_spin_eV": 4.92, "distance_to_the_conduction_bottom_of_the_other_spin_eV": 3.95, "hole_mass_mₑ": 3.0, "hole_masses_by_direction_mₑ": {"along b": 1.7, "at 14° from a": 3.3, "at 14° from the normal to the ab plane": 8.6}, "hole_density_of_states_mass_mₑ": 2.0, "effective_density_of_valence_states_at_300_K_per_cm3": 7e+19, "valence_top_at": "zone-boundary point k = (0, 1, 0)", "distance_to_the_next_valence_band_of_its_spin_eV": 0.2, "distance_to_the_valence_top_of_the_other_spin_eV": 0.13}, "structure": {"cell": {"a": 7.503, "b": 9.337, "c": 6.061, "beta": 114.05}, "sites": [["Eu", "2a", 0, 0, 0], ["Ga", "2a", 0, 0.4187, 0], ["Ga", "4c", 0.2193, 0.7529, 0.5396], ["B", "2b", 0, 0.0302, 0.5], ["B", "2b", 0, 0.472, 0.5], ["B", "4c", 0.2192, 0.6996, 0.0547], ["O", "2b", 0, 0.6198, 0.5], ["O", "2b", 0, 0.8827, 0.5], ["O", "4c", 0.0724, 0.3994, 0.3555], ["O", "4c", 0.0996, 0.0973, 0.3859], ["O", "4c", 0.1691, 0.7841, 0.204], ["O", "4c", 0.1961, 0.2598, 0.0885], ["O", "4c", 0.2052, 0.553, 0.0427]], "relaxed_in": "r²SCAN", "starting_structure": "a calculated one from the Materials Project"}, "ground_state": {"method": "r²SCAN", "program": "dft", "energy_above_hull_meV_per_atom": 7, "magnetic_order": "ferromagnetic", "kind_of_order_is_decided_in_this_method": false}, "notes_on_the_results": {"notes": ["HSE06 puts the conduction bottom near k = (0.5, 0, −0.25), so the electrons' masses may differ from these.", "The gap of these bands, 0.37 eV, is well under HSE06's, 2.80, so their edges may be other states than the real ones, or have other shapes.", "The remaining notes are on the crystal's structure and ground state.", "The crystal's relaxation began in space group R32 with 20 atoms in the primitive cell, and didn't keep that symmetry.", "Its Eu has a moment of about 6 μB, which marks it as trivalent, or nearly so. The real trivalent ion has no moment in its ground state, since its orbital moment, which is left out here, cancels its spin. r²SCAN also puts its one empty majority-spin 4f level at or just above the Fermi level, which closes any real gap or makes it far too narrow.", "The magnetic order is undecided, since the lowest states are too close to rank with confidence."], "on_the_method": {"known_error": "We have no test on magnets or on bands as narrow as its electrons' and holes', whose masses depend strongly on the functional, and whose real carriers often hop as small polarons."}}, "run_times": {"this_property": ["r²SCAN single point with band energies, 5 runs (20 atoms, 192 k-points, spin-polarised): from 33 s (bands at 88 k-points) to 72 s (bands at 320 k-points) on 16 vCPUs (AMD EPYC), summing to 4.3 min.", "BoltzTraP2, band interpolation and Boltzmann transport (20 atoms, 7 bands, 411 irreducible k-points): 9 s on 4 vCPUs (AMD EPYC).", "Together these used 69 vCPU-minutes."]}}